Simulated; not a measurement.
{"what": "The passage of one Ru atom through graphene with a single C vacancy whose 3 rim atoms are replaced by N.", "series": ["Metals through graphene with a single C vacancy whose 3 rim atoms are replaced by N (the metal changes)", "Ru through openings in graphene (the opening changes)"], "method": "Plane-wave PAW DFT in our DFT code, with a smooth cutoff about 510 eV, Gaussian smearing of 0.05 eV, a dipole correction and a search for lower electronic states at each minimum and top. Structures, and every value that names no other method, are from r²SCAN+rVV10 on a shifted 2×2 k-mesh, at its own lattice constant. The values of HSE06+rVV10, rev-vdW-DF2, RPBE are single points at those structures, and not their own minima or saddles. HSE06's rVV10 has our DFT code's own fitted damping. RPBE has no dispersion. Each value under energies includes the change that r²SCAN+rVV10 gave on a shifted 4×4 k-mesh. The periodic cell is neutral, with one guest, and the sheet free-standing, with no substrate, metal film or field. Energies are static, with no zero-point or thermal terms, and with collinear spin and no spin–orbit coupling.", "search": "The learned potential PET-MAD-S 1.6 proposed the structures: it dropped the atom on up to ten spots of each face (or of one, where they're alike) and put it at 16 random places in the sheet, all within 2.3 Å of the defect's middle, and relaxed 15 ways through, of which 1 had its minima relaxed in DFT. The minima and tops given here were then relaxed in r²SCAN+rVV10, with every atom free and the cell fixed, the tops by a climbing elastic band. The atom was also dropped into the widest channel in r²SCAN+rVV10 itself. The path is the lowest over all those hops, which may be joined through copies by symmetry. Hops that looked far lower than the highest weren't climbed. No path was tried on which the atom stays behind in place of one of the sheet's, so a lower route may exist.", "lab_check": "The barriers are unchecked, as we found no measured one for a metal's passage through a known opening. Against related measurements, mostly on supported sheets or bulk crystals, r²SCAN+rVV10 missed two of our marks. Taking a top under the free atom's energy plus 0.3 eV as passable, it gave 4 of 5 reported outcomes (3 of them inferred with DFT's help), but not the only one that was blocked, Au at bilayer silica. For K on graphene it gave a binding 46% (0.46 eV) stronger, and a height just over 7% lower, than those on graphite, against marks of 25% and 7%. It met our marks on 6 bond lengths in graphene's holes (1.2% off on average; 4 are EXAFS fits of N-doped carbon powders) and on adatoms' sites and magnetism (5 of 6 right, but not Co's site).", "known_errors": "The search can miss a lower path or minimum. A second one, with other random starts and twice the effort, moved 5 of 58 random cases' barriers by over 0.1 eV: one down by 0.4 eV (53%), and four up by 8 to 14%. Another learned potential led DFT to a barrier over 0.1 eV lower in 2 of 27 (by 4 to 5%), and to such a deeper minimum in 1 of 28 (by 7% of its binding). Cells about twice as large moved 10 barriers by 0.05 eV on average (1.5% of their mean, but 45% of the smallest), and their binding energies by up to 7%, though the cases that depend most on the k-mesh weren't among them. In 4 cases VASP, on the same structures, differed by up to 0.02 eV in the barrier (at most 8%) and up to 0.13 eV in the binding energy (29% of that one).", "definitions": "A minimum counts if the guest has pulled none of the sheet's atoms from its place and lies within 3.1 Å of the defect's axis, or else only where no other was found. A landing is the lowest such one that an atom dropped from that side relaxed into, which can lie within the sheet, or at which the proposed paths stopped at over 0.5 Å from the middle on that side, if the way from there has the same top. A barrier is the path's top over that landing, so it leaves out the energy to get away again afterwards. The binding energy is the free atom's and the empty sheet's, less that of the deepest minimum that counts, which needn't lie on the path. A height is over the sheet's middle plane, as that lies about the atom. The solid metal is hcp Ru.", "empty_sheet": {"cell": "N3C68", "unstrained_lattice_constant_A": 2.455, "faces_are_alike": true, "widest_straight_channel_radius_to_the_nuclei_A": 1.5, "buckling_A": 0.37, "cell_moment_muB": {"r²SCAN+rVV10": 1.0, "HSE06+rVV10": 1.0, "rev-vdW-DF2": 0.68, "RPBE": 0.87}, "work_function_of_the_upper_face_eV": 4.62, "about": "This is the lowest form that was found from starts near the plain cut. One whose atoms have hopped to other sites could be lower.", "largest_move_as_the_opening_relaxed_A": 0.21}, "free_atom_moment_muB": {"r²SCAN+rVV10": 4.0, "HSE06+rVV10": 4.0, "rev-vdW-DF2": 4.0, "RPBE": 4.0}, "energies": {"barrier_from_above_eV": {"r²SCAN+rVV10": 3.18, "HSE06+rVV10": 3.44, "rev-vdW-DF2": 2.97, "RPBE": 3.12}, "binding_energy_eV": {"r²SCAN+rVV10": 4.8, "HSE06+rVV10": 4.65, "rev-vdW-DF2": 5.27, "RPBE": 4.14}, "top_over_the_free_atom_eV": {"r²SCAN+rVV10": -1.62, "HSE06+rVV10": -1.21, "rev-vdW-DF2": -2.3, "RPBE": -1.02}, "deepest_minimum_over_the_solid_metal_eV": {"r²SCAN+rVV10": 1.87}, "top_over_the_solid_metal_eV": {"r²SCAN+rVV10": 5.05}, "deepest_minimum_over_an_adatom_on_the_perfect_sheet_eV": {"r²SCAN+rVV10": -3.36, "HSE06+rVV10": -3.29, "rev-vdW-DF2": -3.45, "RPBE": -3.22}, "top_over_an_adatom_on_the_perfect_sheet_eV": {"r²SCAN+rVV10": -0.18, "HSE06+rVV10": 0.14, "rev-vdW-DF2": -0.48, "RPBE": -0.1}}, "agreement": {"barrier_from_above": "The 4 functionals span 0.47 eV (15% of r²SCAN+rVV10's value), and agree on the sign.", "binding_energy": "The 4 functionals span 1.13 eV (24% of r²SCAN+rVV10's value), and agree on the sign.", "top_over_the_free_atom": "The 4 functionals span 1.28 eV (79% of r²SCAN+rVV10's value), and agree on the sign."}, "rates": {"about": "log₁₀ of the passages a second of an atom at the upper landing, by Arrhenius's law with an assumed, and not calculated, attempt frequency of 10¹³ per second. It leaves out getting away on the far side, and the atom's leaving by easier ways.", "at_100_C": {"r²SCAN+rVV10": -29.9, "HSE06+rVV10": -33.5, "rev-vdW-DF2": -27.1, "RPBE": -29.1, "spread_in_decades": 6.3}, "at_400_C": {"r²SCAN+rVV10": -10.8, "HSE06+rVV10": -12.8, "rev-vdW-DF2": -9.2, "RPBE": -10.4, "spread_in_decades": 3.5}}, "landing_from_above": {"height_A": 1.27, "nearest_neighbours_A": {"N": [1.91, 1.91, 1.91]}, "guest_hirshfeld_moment_muB": 0.0, "guest_bader_charge_e": 0.9, "largest_move_of_a_sheet_atom_A": 0.66, "cell_moment_muB": {"r²SCAN+rVV10": 0.0, "HSE06+rVV10": 0.0, "rev-vdW-DF2": 0.0, "RPBE": 0.0}, "work_function_of_the_upper_face_eV": 3.33}, "top_of_the_path": {"height_A": -0.34, "nearest_neighbours_A": {"N": [1.82, 1.83, 1.84], "C": [2.33, 2.33]}, "guest_hirshfeld_moment_muB": 0.69, "guest_bader_charge_e": 0.93, "largest_move_of_a_sheet_atom_A": 1.61, "cell_moment_muB": {"r²SCAN+rVV10": 1.0, "HSE06+rVV10": 1.0, "rev-vdW-DF2": 1.0, "RPBE": 1.0}, "work_function_of_the_upper_face_eV": 4.08, "energy_of_bending_the_sheet_alone_eV": 2.92}, "path": {"about": "From above to below, in r²SCAN+rVV10, without the finer mesh. Energies count from the landing from above, and the images' include the smearing's entropy.", "steps": [{"minimum_eV": 0.0, "height_A": 1.27, "nearest_neighbours_A": {"N": [1.91, 1.91, 1.91]}}, {"hop": "climbed", "top_eV": 3.11, "images_height_A": [1.27, 1.18, 0.96, -0.34, -1.21, -1.27], "images_eV": [0.01, 0.27, 0.9, 3.11, 0.25, 0.0], "images_cell_moment_muB": [0.0, 0.0, 1.0, 1.0, 0.0, 0.0]}, {"minimum_eV": 0.0, "height_A": -1.27, "nearest_neighbours_A": {"N": [1.91, 1.91, 1.91]}}], "crosses_this_far_from_the_axis_A": 0.3}, "structures": {"about": "Cartesian positions in Å, from r²SCAN+rVV10, of the guest and of 24 of the sheet's atoms about its way.", "cell": [[14.728, 0.0, 0.0], [-7.364, 12.755, 0.0], [0.0, 0.0, 14.0]], "empty": ["N 1.30 -0.75 -0.04", "C -1.17 2.14 -0.05", "N -0.01 1.50 -0.17", "C -1.22 3.56 -0.01", "C 1.27 -2.08 0.02", "C 2.47 -2.84 0.02", "C 2.44 -0.06 -0.05", "C 3.70 -0.72 -0.03", "C 1.16 2.13 -0.10", "C 2.41 1.39 -0.09", "C 0.00 4.27 -0.02", "C 1.22 3.56 -0.03", "C 3.70 -2.13 0.00", "C 3.64 2.10 -0.06", "C -3.69 -0.72 0.01", "C -3.69 -2.13 0.02", "C -2.47 -2.83 0.03", "C -2.44 -0.05 0.07", "N -1.30 -0.74 0.20", "C -3.65 2.10 0.01", "C -2.41 1.39 0.01", "C 0.00 -4.20 0.05", "C -1.26 -2.08 0.10", "C 0.00 -2.78 0.07"], "landing_from_above": ["Ru 0.00 -0.01 1.53", "N 1.37 -0.79 0.45", "C -1.21 2.17 0.23", "N 0.00 1.58 0.48", "C -1.23 3.56 0.03", "C 1.27 -2.13 0.22", "C 2.47 -2.85 0.03", "C 2.48 -0.04 0.22", "C 3.70 -0.72 0.02", "C 1.21 2.17 0.24", "C 2.43 1.40 0.22", "C 0.00 4.27 -0.01", "C 1.23 3.56 0.04", "C 3.70 -2.13 -0.02", "C 3.66 2.11 0.07", "C -3.70 -0.72 0.02", "C -3.70 -2.13 -0.02", "C -2.47 -2.85 0.03", "C -2.48 -0.04 0.22", "N -1.37 -0.79 0.45", "C -3.66 2.11 0.06", "C -2.43 1.40 0.21", "C 0.00 -4.23 0.06", "C -1.27 -2.13 0.22", "C 0.00 -2.80 0.21"], "top_of_the_path": ["Ru -0.24 -0.14 -0.69", "N 1.41 -0.78 -0.18", "C -1.21 2.19 -0.28", "N 0.03 1.61 -0.18", "C -1.23 3.59 -0.12", "C 1.29 -2.14 -0.28", "C 2.49 -2.86 -0.12", "C 2.51 -0.03 0.05", "C 3.73 -0.72 0.14", "C 1.23 2.19 0.06", "C 2.44 1.41 0.12", "C 0.00 4.28 0.06", "C 1.24 3.59 0.14", "C 3.71 -2.14 0.06", "C 3.67 2.12 0.20", "C -3.73 -0.73 -0.16", "C -3.72 -2.15 -0.07", "C -2.49 -2.87 -0.17", "C -2.56 -0.07 -0.61", "N -1.71 -0.98 -1.34", "C -3.66 2.11 -0.24", "C -2.43 1.39 -0.46", "C 0.00 -4.22 -0.24", "C -1.34 -2.18 -0.61", "C -0.01 -2.80 -0.46"]}, "run_times": ["relaxation with r²SCAN+rVV10 in our DFT code (2 atoms): 4 s on 8 vCPUs (AMD EPYC).", "starting structures, relaxed by the learned potential PET-MAD-S 1.6 (71 atoms): 63 s on 4 vCPUs (AMD EPYC).", "r²SCAN+rVV10 relaxations in our DFT code, with searches for lower electronic states, 7 runs (71 to 72 atoms): 146 to 348 s each on 16 vCPUs (AMD EPYC).", "a search for resting places and paths, by the learned potential PET-MAD-S 1.6 (72 atoms): 545 s on 8 vCPUs (AMD EPYC).", "r²SCAN+rVV10 climbing elastic band in our DFT code, with a search for lower electronic states at its top, 2 runs (72 atoms): 388 to 1,080 s each on 16 vCPUs (AMD EPYC).", "single points in our DFT code, with searches for lower electronic states, by r²SCAN+rVV10, rev-vdW-DF2, RPBE, 4 runs (1 to 72 atoms): 44 to 501 s each on 16 vCPUs (AMD EPYC).", "HSE06+rVV10 single point in our DFT code, started from r²SCAN+rVV10's, with searches for lower electronic states, 4 runs (1 to 72 atoms): 16 to 43 s each on one H200.", "single points in our DFT code, with searches for lower electronic states, by r²SCAN+rVV10 (71 atoms): 106 s on 16 vCPUs (AMD EPYC).", "r²SCAN+rVV10 relaxation of the solid metal in our DFT code (2 atoms): 12 s on 8 vCPUs (AMD EPYC)."]}